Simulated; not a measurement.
{"formula": "NbC", "space_group": "P6_3/mmc", "property": "optical response and colour of a metal", "method": {"name": "r²SCAN", "program": "dft", "known_error": "In our tests on 21 metals, its reflectance near 633 nm missed the measured one by 4 percentage points in the median, but by 19 to 28 in copper, TiN and AuAl₂, and in an earlier test by 38 in VN."}, "notes": ["The spectrum is that of independent particles, without local fields or spin–orbit coupling. The free electrons' damping isn't calculated, but taken as 0.1 eV. The transitions between bands are smeared by 0.1 eV, and their lifetimes, which would smooth peaks and dips, are left out.", "A reflectance is a flat surface's at normal incidence, and the colour is that of its mirror reflection in daylight. They and ε are means over polarisations. The film is free-standing and has that mean ε, and the sunlight is AM1.5G. The sphere is far smaller than the wavelength, and a value for a range is a mean over photon energy. The dip is the lowest clear local minimum from 390 to 750 nm, and its place is only rough.", "The lowest plasmon is taken as the first energy at which ε₁ rises through zero with an ε₂ under 2, or under 5 if that zero is sharp. The strongest peak of energy loss can lie far higher. Over 8 eV ε₁ often grazes zero, so the plasmon can be many eV wide, and another zero could have counted. Its energy hasn't been tested against measurement."], "caution": "The crystal's structure or ground state is in some doubt; see the notes after the results.", "values": {"unscreened_plasma_energy_of_free_electrons_eV": 3.91, "least_unscreened_plasma_energy_over_polarisations_eV": 3.66, "polarisation_of_plasmon_and_onset": "along c", "lowest_plasmon_eV": 23.88, "interband_onset_eV": null, "reflectance_percent": {"450 nm": 42, "550 nm": 45, "633 nm": 55, "650 nm": 57}, "permittivity_at_633_nm": {"ε1": -2.2, "ε2": 15}, "dip_in_reflectance": {"wavelength_nm": 390, "reflectance_percent": 42}, "interband_ε2": {"0.5 eV": 53, "0.75 eV": 43, "1 eV": 48, "1.25 eV": 49, "1.5 eV": 33, "2 eV": 15, "3 eV": 13, "5 eV": 14}, "plasmonic_quality_−ε1/ε2_at_633_nm": 0.15, "colour_CIELAB": {"L*": 74, "a*": 6, "b*": 5, "C*": 8}, "sunlight_absorbed_by_an_opaque_piece_percent": 41, "daylight_through_a_10_nm_film_percent": 31, "width_of_hyperbolic_range_eV": 0.0, "absorption_of_a_small_sphere_in_water_um2_per_um3": {"400 to 700 nm": 15, "700 to 1350 nm": 3.8}, "mean_interband_ε2_from_800_to_2500_nm": 46}, "structure": {"cell": {"a": 3.152, "c": 15.662}, "sites": [["Nb", "2b", 0, 0, 0.25], ["Nb", "4f", "1/3", "2/3", 0.0838], ["C", "2a", 0, 0, 0], ["C", "4f", "1/3", "2/3", 0.6646]], "relaxed_in": "r²SCAN", "starting_structure": "a calculated one from the Open Quantum Materials Database"}, "ground_state": {"method": "r²SCAN", "program": "dft", "energy_above_hull_meV_per_atom": 22, "magnetic_order": "none"}, "notes_on_the_results": {"notes": ["The free electrons' plasma energy is 3.91 eV (3.7 across c and 4.4 along c). The plasmon is given for light polarised along c, where the crystal conducts best. That polarisation's ε₁ first rises through zero at 0.68 eV, but with an ε₂ of 37 that is too damped to count as a plasmon. The lowest zero that is sharp, or has little loss, is the plasmon at 23.88 eV.", "Up to 8 eV, the mean ε₂ of the transitions between bands has a local peak of 18 at 3.8 eV. For light polarised along c, the ε₂ of the transitions between bands is already over 1 at 0.3 eV, the lowest energy that is looked at, so no onset is given. A clear window, in which it stays under 1 just above the plasmon, is looked for only where the plasmon lies under 5 eV.", "At 633 nm, by axis, ε is 0.11 + 18i across c and −7.0 + 9.6i along c. Depending on the polarisation, it reflects 52% across c and 61% along c, a contrast of 9 points.", "The absorption of a small sphere of it in water has no strong, clear peak between 0.5 and 5 eV, but rises to 37 μm² per μm³ by 5 eV. The sphere's plasmon needs ε₁ near −3.5 and a small ε₂.", "From 7.36 eV to 7.86 eV, ε₁ is negative for one polarisation and positive for another, and that is the widest of several such stretches. But to count as hyperbolic it has to be larger in size than ε₂ in both, and no such range is 0.05 eV wide. Within that stretch it comes nearest at 7.65 eV, where ε is −0.79 + 8.0i across c and 0.79 + 8.4i along c.", "The remaining notes are on the crystal's structure and ground state.", "Another structure of this formula, a measured one (COD 9008682) in space group Fm-3m, lies 17 meV per atom below the crystal."]}, "run_times": {"this_property": ["r²SCAN single point with independent-particle optics (12 atoms, 588 k-points, 75 empty bands): 17 min on 4 vCPUs (AMD EPYC)."]}}